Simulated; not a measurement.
{"formula": "AgSnSbS4", "space_group": "Imma", "property": "elastic stiffness", "method": {"name": "r²SCAN, from the stresses under strains of about 2% with the atoms relaxed, at 0 K", "program": "dft", "known_error": "In our tests of r²SCAN on semiconductors and insulators without moments, the bulk modulus was typically 6% from the measured one (167 crystals), and the shear modulus 4%, mostly too high (57). The strained cells have tetrahedra with Blöchl's correction."}, "notes": ["The constants are the independent ones, in Voigt's notation, with x along a and y in the plane of a and b.", "The first three moduli are a polycrystal's, as Hill's means of Reuss's and Voigt's bounds, and they give the sound speeds and the Debye temperature. The hydrostatic bulk modulus is a single crystal's, in the limit of zero pressure. The minimum conductivity is Cahill's estimate of what vibrations alone would carry in the same solid fully disordered, at high temperature, and isn't the crystal's.", "An elastically stable crystal can still have unstable vibrations.", "The values leave out spin–orbit coupling.", "The remaining notes are on the crystal's structure and ground state.", "r²SCAN puts Cu's and Ag's filled d levels too high, so such a compound's gap is typically 0.6 to 1.1 eV too narrow, and can close."], "caution": "Some of these results are doubtful; see the notes after them.", "values": {"bulk_modulus_GPa": 61.3, "shear_modulus_GPa": 17.3, "young_modulus_GPa": 47.5, "poisson_ratio": 0.37, "elastically_stable": true, "elastic_constants_GPa": {"C11": 95.0, "C12": 38.8, "C13": 52.6, "C22": 89.2, "C23": 53.7, "C33": 77.0, "C44": 20.0, "C55": 25.8, "C66": 9.4}, "density_g_per_cm3": 4.72, "hydrostatic_bulk_modulus_GPa": 61.3, "bulk_modulus_bounds_GPa": [61.3, 61.3], "shear_modulus_bounds_GPa": [15.8, 18.8], "universal_anisotropy_index": 0.93, "bulk_over_shear_modulus": 3.54, "young_moduli_along_x_y_z_GPa": [59.0, 51.7, 33.7], "linear_compressibilities_along_x_y_z_per_TPa": [5.16, 5.64, 5.53], "longitudinal_sound_speed_km_per_s": 4.23, "transverse_sound_speed_km_per_s": 1.91, "mean_sound_speed_km_per_s": 2.16, "debye_temperature_K": 223, "minimum_lattice_thermal_conductivity_W_per_m_K": 0.54}, "structure": {"cell": {"a": 7.741, "b": 7.839, "c": 11.047}, "sites": [["Ag", "4e", 0, 0.25, 0.6237], ["Sn", "4c", 0.25, 0.25, 0.25], ["Sb", "4a", 0, 0, 0], ["S", "8h", 0, 0.0237, 0.2504], ["S", "8i", 0.2458, 0.25, 0.0198]], "relaxed_in": "r²SCAN", "starting_structure": "a calculated one from the Alexandria database"}, "ground_state": {"method": "r²SCAN", "program": "dft", "energy_above_hull_meV_per_atom": 45, "magnetic_order": "none"}, "notes_on_the_results": {"notes": ["A strain moves atoms by up to 0.08 Å, so a constant may depend on the strain's size. In one such metal, a shear constant was two fifths lower at a third of the strain, and in another it hardly changed."]}, "run_times": {"this_property": ["r²SCAN relaxation in a fixed cell for the elastic constants, 7 runs (14 atoms, 9×9×9 k-mesh): from 23 s (3 steps) to 51 s (5 steps) on 16 vCPUs (AMD EPYC), summing to 4.9 min.", "r²SCAN single point for the elastic constants (14 atoms, 9×9×9 k-mesh): 19 s on 16 vCPUs (AMD EPYC).", "Together these used 83 vCPU-minutes."]}}